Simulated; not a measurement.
{"material": "amorphous SiO₂/largely crystalline HfO₂ with an oxide layer of 50% Sr and 50% V", "family": "dipole layers between amorphous silica and largely crystalline hafnia", "design": {"dopant": "V", "codopant": "Sr", "share": 50}, "added_cations_1e14_per_cm2": {"Sr": 3.63, "V": 3.63}, "method": "Learned potentials made this structure. NEP89 quenched the two films, and PET-MAD relaxed them, and then, with every mass set to 25 u, melted the middle of the stack at 5000 K, held it at 3200 K for 4.5 ps, cooled it to 1400 K in 9 ps and then to 100 K, and relaxed it. r²SCAN at 500 eV (PAW, Γ point, dipole correction) then relaxed it for up to 12 steps, towards 0.12 eV/Å. Atoms tagged 0 stayed where the potentials put them, and those tagged 2 moved as one body. The undoped stacks' and crystalline oxides' values were calculated beforehand in the DFT code, with the same PAW files. A threshold shift is the vacuum step of a blank, which is the same stack with a layer of HfO₂, less this stack's.", "check_against_measurements": "This method missed its check: for six elements, differences between mean shifts were 0.32 V off, where 0.25 was allowed and predicting no change gives 0.44. That supports a large change's direction, and not its size. The other quantities are unchecked. Measured with Sr alone, in other stacks: the most negative of five caps of unknown dose (Kirsch et al., Applied Physics Letters, 2008), whose shifts were 0.25 to 0.6 V in size (Sivasubramani et al., VLSI Symposium 2007). No measured shift was compared for V.", "limits": "There is no silicon channel, gate metal or fixed charge, and the layer was put at the interface by hand. The potentials have no explicit long-range electrostatics. PET-MAD's energies favour large dipoles more than r²SCAN's do, so it probably exaggerates differences between layers. The slab's free faces can set its gap. The melt's height is fixed by an assumed volume for each oxide, which the added thickness mostly repeats.", "note": "This is one small glass. Its step scatters from glass to glass by 0.6 to 1.2 V, depending on the layer, so only the mean of many is a prediction. A state's shares are as the DFT code divides it among the atoms, and another division would give other shares.", "zero_of_the_shifts": "The blank only adds HfO₂ to HfO₂, which should shift nothing, yet its vacuum step lies 0.26 ± 0.05 V from that of the stack with no layer, for an unknown cause. So the zero of these shifts is unsure by about that much, and those from the blank were mostly more negative than the measured ones.", "threshold_shift_of_all_cells_V": {"mean": -0.648, "standard_error": 0.08, "cells": 126, "mean_from_the_stack_with_no_layer": -0.387}, "r2SCAN": {"vacuum_step_hafnia_less_silica_eV": -1.232, "slab_gap_eV": 2.566, "highest_filled_state_shares": {"O": 0.94, "Si": 0.05, "Hf": 0.0, "Sr": 0.01, "V": 0.0}, "lowest_empty_state_shares": {"O": 0.26, "Si": 0.0, "Hf": 0.03, "Sr": 0.0, "V": 0.7}, "threshold_shift_V": -0.457, "largest_force_left_eV_per_angstrom": 0.2, "dopants": {"Sr": {"effective_coordination_number": 4.18, "oxygen_bond_angstrom": 2.468, "share_of_its_oxygens_on_Si": 0.46, "share_of_its_oxygens_on_Hf": 0.38}, "V": {"effective_coordination_number": 4.02, "oxygen_bond_angstrom": 1.728, "share_of_its_oxygens_on_Si": 0.12, "share_of_its_oxygens_on_Hf": 0.71}}, "Si_O_Si_bridges": 43, "oxygens_on_one_Si": 10, "O_O_bonds": 0}, "structure_from_the_learned_potentials": {"cell_angstrom": [10.5, 10.5, 29.0], "elements": "O O O O O O O O O Si O O Si Si O Si Si Si O O O O O O O Si O O O O O Si O O O O O O O O O O Si Si Si O Si O O O Si O O O Si Si O O Si Si Si O Si O Si Si O O Si O Si Si O Hf O O O O O O O Hf Hf O O O Hf Hf O Hf O O O Hf Hf O Hf O O O Hf O O O O O O Hf O O O O Hf O O Hf O Hf Hf O O O O Hf O Hf O O O O O Hf O Hf Hf O Hf Hf O Hf O Hf O O O Sr O O Sr O O O V O O Sr V O O V O O O V O Sr", "tags": "1001000100101011101011011101100011011110001100100000001011101111101100002221211212211121211222111111121212112122211111221221121112222212212221221111111111111111111111", "positions_angstrom": [[3.938, 0.794, 9.539], [7.977, 2.748, 6.634], [0.426, 9.484, 7.217], [4.571, 0.204, 13.293], [2.584, 2.646, 5.507], [4.185, 0.449, 5.968], [9.515, 9.741, 5.03], [1.396, 5.853, 9.484], [2.039, 4.202, 7.533], [7.746, 1.691, 7.83], [9.747, 4.735, 13.534], [6.371, 1.012, 7.373], [2.349, 0.468, 9.088], [0.568, 9.525, 5.59], [3.992, 6.974, 11.584], [5.397, 5.359, 9.422], [2.262, 3.476, 12.946], [9.56, 9.828, 8.004], [5.043, 9.126, 10.514], [1.297, 8.131, 5.093], [8.926, 6.105, 9.788], [2.733, 9.334, 9.044], [8.597, 4.931, 5.393], [2.521, 3.993, 14.497], [7.603, 2.196, 9.397], [10.369, 10.384, 10.732], [0.085, 3.268, 6.005], [0.157, 6.876, 11.568], [6.016, 6.781, 9.945], [8.351, 9.051, 7.249], [9.152, 0.88, 7.834], [5.559, 10.349, 6.626], [2.517, 4.818, 12.019], [10.424, 4.322, 10.915], [2.138, 6.81, 7.269], [1.051, 0.8, 9.972], [9.803, 9.388, 9.535], [6.412, 1.543, 11.642], [3.629, 9.111, 15.657], [9.245, 4.48, 7.977], [2.243, 1.184, 7.659], [7.773, 6.522, 7.344], [9.961, 3.691, 12.319], [3.515, 7.748, 16.514], [9.147, 3.828, 6.469], [1.614, 5.299, 5.21], [4.044, 5.376, 11.978], [8.038, 7.598, 5.007], [1.598, 0.23, 5.257], [6.657, 4.666, 8.604], [1.607, 3.85, 6.015], [4.051, 5.562, 8.527], [10.165, 6.702, 6.373], [6.602, 9.758, 5.486], [7.887, 1.866, 10.978], [1.216, 6.734, 5.934], [4.608, 4.541, 16.066], [8.788, 6.638, 15.366], [4.338, 9.713, 9.2], [2.69, 1.112, 6.09], [5.454, 7.723, 11.173], [3.085, 6.562, 15.382], [0.012, 5.844, 10.367], [0.404, 5.638, 16.664], [3.682, 5.118, 14.916], [8.066, 5.465, 8.524], [4.954, 4.628, 10.844], [8.524, 3.018, 11.956], [8.619, 6.443, 5.971], [5.19, 9.317, 7.858], [2.451, 5.576, 8.281], [8.099, 9.102, 5.637], [5.553, 3.854, 22.175], [4.084, 7.355, 23.563], [2.788, 2.108, 23.938], [7.061, 0.181, 18.462], [5.23, 9.105, 23.988], [9.314, 5.433, 20.018], [6.083, 3.937, 18.21], [8.083, 3.856, 21.985], [10.416, 7.212, 18.724], [6.67, 5.605, 22.466], [1.419, 2.108, 22.463], [1.613, 2.049, 20.403], [0.986, 4.056, 18.589], [1.876, 9.09, 20.174], [1.42, 9.107, 22.46], [8.678, 7.39, 19.976], [10.481, 2.105, 23.989], [6.145, 3.264, 16.116], [6.783, 2.126, 20.307], [2.789, 9.11, 23.935], [2.787, 5.611, 23.936], [4.083, 0.355, 23.565], [8.072, 3.826, 19.654], [5.092, 1.605, 16.703], [2.498, 3.848, 19.864], [5.605, 2.464, 14.158], [7.382, 8.786, 16.608], [7.553, 4.208, 15.21], [6.114, 8.885, 18.556], [2.833, 7.357, 21.978], [3.842, 2.35, 19.314], [5.228, 5.604, 23.988], [4.559, 5.301, 13.516], [8.038, 5.608, 23.942], [8.121, 0.775, 15.496], [5.603, 5.849, 18.69], [0.303, 3.857, 22.176], [8.54, 8.904, 14.199], [0.304, 7.357, 22.175], [10.482, 9.106, 23.988], [9.334, 7.356, 23.568], [9.639, 9.275, 19.831], [9.677, 0.401, 17.894], [9.409, 4.626, 15.576], [7.094, 9.021, 20.35], [2.808, 0.511, 19.786], [4.082, 3.854, 23.566], [8.084, 0.356, 21.984], [9.282, 2.283, 19.884], [8.04, 2.108, 23.943], [8.085, 7.355, 21.984], [0.498, 9.216, 18.239], [1.666, 5.707, 20.425], [6.671, 2.107, 22.468], [3.713, 5.344, 19.077], [0.797, 2.816, 12.786], [10.011, 2.668, 15.979], [2.833, 0.357, 21.979], [5.555, 0.357, 22.176], [9.336, 0.355, 23.567], [0.305, 0.356, 22.172], [1.419, 5.608, 22.462], [2.849, 7.246, 19.788], [5.23, 2.105, 23.993], [6.671, 9.106, 22.465], [5.646, 1.684, 18.651], [5.557, 7.355, 22.175], [9.333, 3.856, 23.57], [8.039, 9.109, 23.941], [8.494, 0.489, 19.86], [2.831, 3.857, 21.981], [10.481, 5.607, 23.99], [2.444, 7.837, 17.782], [1.874, 8.08, 12.607], [4.622, 10.374, 19.051], [0.503, 9.723, 12.003], [2.941, 0.876, 15.977], [9.011, 0.722, 11.074], [5.001, 7.386, 17.132], [6.358, 7.855, 12.452], [8.793, 8.324, 15.74], [7.657, 2.41, 17.489], [1.893, 0.199, 18.042], [6.089, 9.347, 14.58], [8.93, 1.497, 16.698], [10.358, 8.8, 16.372], [6.668, 5.401, 20.346], [10.443, 5.388, 18.273], [3.443, 2.465, 12.492], [4.779, 7.636, 19.648], [8.921, 4.638, 17.749], [5.045, 1.698, 12.797], [7.292, 7.155, 18.56], [8.561, 6.916, 12.781]]}, "structure_after_r2SCAN": {"cell_angstrom": [10.5, 10.5, 29.0], "elements": "O O O O O O O O O Si O O Si Si O Si Si Si O O O O O O O Si O O O O O Si O O O O O O O O O O Si Si Si O Si O O O Si O O O Si Si O O Si Si Si O Si O Si Si O O Si O Si Si O Hf O O O O O O O Hf Hf O O O Hf Hf O Hf O O O Hf Hf O Hf O O O Hf O O O O O O Hf O O O O Hf O O Hf O Hf Hf O O O O Hf O Hf O O O O O Hf O Hf Hf O Hf Hf O Hf O Hf O O O Sr O O Sr O O O V O O Sr V O O V O O O V O Sr", "tags": "1001000100101011101011011101100011011110001100100000001011101111101100002221211212211121211222111111121212112122211111221221121112222212212221221111111111111111111111", "positions_angstrom": [[3.923, 0.702, 9.557], [7.977, 2.748, 6.634], [0.426, 9.484, 7.217], [4.498, -0.059, 13.133], [2.584, 2.646, 5.507], [4.185, 0.449, 5.968], [9.515, 9.741, 5.03], [1.4, 5.846, 9.496], [2.039, 4.202, 7.533], [7.746, 1.691, 7.83], [9.955, 4.366, 13.389], [6.371, 1.012, 7.373], [2.343, 0.407, 9.058], [0.568, 9.525, 5.59], [3.874, 6.78, 11.57], [5.383, 5.298, 9.4], [2.316, 3.088, 12.677], [9.56, 9.828, 8.004], [4.918, 8.984, 10.504], [1.297, 8.131, 5.093], [8.901, 6.032, 9.818], [2.709, 9.288, 8.907], [8.597, 4.931, 5.393], [2.731, 3.372, 14.263], [7.61, 2.155, 9.391], [10.432, 10.241, 10.729], [0.085, 3.268, 6.005], [0.016, 6.594, 11.68], [5.983, 6.688, 9.997], [8.351, 9.051, 7.249], [9.152, 0.88, 7.834], [5.559, 10.349, 6.626], [2.496, 4.55, 11.952], [10.437, 4.128, 10.718], [2.138, 6.81, 7.269], [1.053, 0.711, 9.948], [9.816, 9.308, 9.506], [6.474, 1.192, 11.521], [3.01, 8.55, 15.126], [9.245, 4.48, 7.977], [2.243, 1.184, 7.659], [7.773, 6.522, 7.344], [10.051, 3.409, 12.102], [3.262, 7.257, 16.053], [9.147, 3.828, 6.469], [1.614, 5.299, 5.21], [3.988, 5.182, 11.884], [8.038, 7.598, 5.007], [1.598, 0.23, 5.257], [6.657, 4.666, 8.604], [1.607, 3.85, 6.015], [4.051, 5.562, 8.527], [10.165, 6.702, 6.373], [6.602, 9.758, 5.486], [7.916, 1.687, 10.923], [1.216, 6.734, 5.934], [4.791, 4.192, 15.879], [8.588, 5.893, 15.13], [4.294, 9.627, 9.181], [2.69, 1.112, 6.09], [5.294, 7.59, 11.19], [2.91, 5.925, 15.1], [0.015, 5.719, 10.365], [0.395, 4.948, 16.446], [3.767, 4.614, 14.705], [8.066, 5.465, 8.524], [4.924, 4.475, 10.746], [8.518, 2.896, 11.844], [8.619, 6.443, 5.971], [5.19, 9.317, 7.858], [2.451, 5.576, 8.281], [8.099, 9.102, 5.637], [5.39, 3.028, 21.65], [3.92, 6.528, 23.038], [2.625, 1.281, 23.413], [6.933, -0.574, 17.955], [5.067, 8.278, 23.463], [9.177, 4.658, 19.622], [6.028, 3.106, 17.817], [7.92, 3.029, 21.46], [10.284, 6.459, 18.363], [6.507, 4.778, 21.941], [1.256, 1.281, 21.938], [1.515, 1.225, 19.9], [0.878, 3.125, 18.105], [1.732, 8.297, 19.695], [1.257, 8.28, 21.936], [8.494, 6.613, 19.457], [10.318, 1.278, 23.464], [6.177, 2.645, 15.721], [6.638, 1.306, 19.801], [2.626, 8.283, 23.41], [2.624, 4.784, 23.412], [3.92, -0.472, 23.04], [7.937, 3.034, 19.191], [5.128, 0.913, 16.114], [2.393, 3.006, 19.342], [5.418, 2.272, 13.778], [7.378, 8.161, 16.209], [7.655, 3.414, 14.79], [5.976, 8.129, 18.014], [2.67, 6.53, 21.453], [3.676, 1.544, 18.66], [5.065, 4.777, 23.463], [4.634, 4.962, 13.352], [7.874, 4.781, 23.417], [8.19, 0.203, 14.902], [5.461, 5.065, 18.138], [0.14, 3.03, 21.651], [8.609, 8.156, 13.826], [0.141, 6.53, 21.65], [10.318, 8.28, 23.463], [9.171, 6.529, 23.043], [9.461, 8.518, 19.325], [9.571, -0.366, 17.332], [9.45, 3.974, 15.319], [6.935, 8.2, 19.835], [2.695, -0.304, 19.283], [3.919, 3.027, 23.041], [7.92, -0.47, 21.459], [9.154, 1.487, 19.414], [7.876, 1.281, 23.418], [7.922, 6.528, 21.459], [0.396, 8.437, 17.802], [1.429, 4.876, 19.821], [6.508, 1.28, 21.943], [3.574, 4.551, 18.59], [0.846, 2.452, 12.481], [10.107, 1.996, 15.605], [2.67, -0.47, 21.454], [5.392, -0.47, 21.651], [9.173, -0.472, 23.042], [0.141, -0.47, 21.647], [1.255, 4.781, 21.937], [2.715, 6.434, 19.288], [5.067, 1.278, 23.468], [6.508, 8.279, 21.94], [5.536, 0.906, 18.124], [5.394, 6.528, 21.65], [9.17, 3.029, 23.045], [7.876, 8.282, 23.416], [8.334, -0.282, 19.369], [2.668, 3.03, 21.457], [10.317, 4.78, 23.466], [2.273, 7.171, 17.379], [1.433, 7.783, 13.139], [4.495, 9.604, 18.5], [0.605, 9.571, 11.971], [2.754, 0.402, 15.591], [9.076, 0.597, 11.069], [4.811, 7.093, 16.545], [6.232, 7.665, 12.444], [8.753, 7.57, 15.37], [7.641, 1.661, 17.011], [1.744, -0.552, 17.584], [6.286, 9.226, 14.301], [8.956, 0.829, 16.202], [10.381, 7.96, 15.906], [6.499, 4.619, 19.813], [10.423, 4.584, 18.047], [3.421, 2.126, 12.003], [4.635, 6.806, 19.086], [8.885, 3.876, 17.403], [4.963, 1.365, 12.469], [7.126, 6.352, 17.994], [8.209, 6.174, 12.502]]}, "run_times": ["melt and quench of 2 cells with the learned potential PET-MAD, 64 runs (166 atoms): 2,007 to 5,670 s each on 4 vCPUs (AMD EPYC, Intel Xeon).", "r²SCAN relaxation, 128 runs (166 atoms): 115 to 1,144 s each on 16 vCPUs (AMD EPYC, Intel Xeon).", "HSE06 single point, 4 runs (166 atoms): 723 to 1,045 s each on 16 vCPUs (AMD EPYC, Intel Xeon)."]}